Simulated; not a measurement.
{"case": "Bi in place of Ge or Si at the interface of NiSi₀.₅Ge₀.₅(010) on Si₀.₅Ge₀.₅(001)", "method": "The results below are calculated by density functional theory, and not measured. Each follows the name of its functional. The learned potential PET-MAD relaxed 297 starting structures. From its lowest and displacements of the best, r²SCAN in our DFT code (PAW, 500 eV, Gaussian smearing of 0.1 eV) relaxed 26 to 0.02 eV/Å on a shifted 3×3 k-mesh, and gave the listed sites' values on 5×5. The slab has a dipole correction. Its two ends are held, at the distance that PET-MAD's relaxation or else the clean cell gave, unless r²SCAN's stress across it was over 0.3 GPa and so reset that. HSE06, also in our DFT code, ran on the whole cell at r²SCAN's structures. Its value is its difference from r²SCAN on 3×3, added to r²SCAN's. Taking that on 2×2 instead moves the energies and shifts that are given by up to 0.02 eV. For 4 of HSE06's sites our DFT code warned that a state with a gap or unpaired electrons might lie lower, which wasn't pursued. Band edges are the bulk crystal's in the same functional, placed in the cell by the potential at its atoms. For the lower density, only each region's lowest site, and any undistorted rival of a distorted one, were relaxed again by r²SCAN in a wider cell, with spin where they had it and values on 3×3. The meshes leave a change of under about 0.03 eV between the densities unresolved. A site has spin only where a moment is given. Nothing has spin–orbit coupling.", "check_against_measurements": "This method failed its check against measurements: r²SCAN missed 14 segregation and partition energies at silicides and germanides by 0.46 eV (root mean square), against 0.28 eV for guessing zero, though nearly all of those rest on one study each and about half weren't at equilibrium. Its shifts at the lowest site missed 22 measured changes in the effective barrier, mostly at unknown densities of dopant, by 0.26 eV, against 0.29 eV for guessing no change, and had the right sign for only 11 of the 15 that were 0.1 eV or more. No measurement tested the segregation energy from the semiconductor's interior, which site is lowest, the barriers themselves, or any value in HSE06 or at the lower density.", "numerical_checks": "In 24 cases at contacts, r²SCAN single points in VASP came within 0.08 eV of our DFT code's for one segregation energy each and any shift, and a finer k-mesh moved those by up to 0.04 eV. A longer search found no lower site for that energy but for a form of Se in Si that only a dense sheet can take. A slab thinner by a fifth moved four dopants' energies at one contact by up to 0.07 eV from the semiconductor's interior and 0.13 eV from the metal's.", "limits": "This is one ordered interface at 0 K, with one dopant atom in each cell. It has no steps, dislocations, vacancies, clusters or second phases, which can dominate a real sample, and nothing tests whether so much of the dopant would dissolve.", "interface": "Calculated figures here are r²SCAN's, unless another method is named. NiSi₀.₅Ge₀.₅ (MnP type, with a = 5.21, b = 3.38 and c = 5.72 Å before straining) is laid with its (010) face on Si₀.₅Ge₀.₅(001), and its [1 0 0] direction along the semiconductor's [1 0 0]. The semiconductor has r²SCAN's own lattice, and the contact is strained to fit it, by +6.4% along that direction and −3.0% across it. This orientation was picked because it fits a small cell, and needn't be the one in which a real film grows. The SiGe is an ordered stand-in for the random alloy, in which every atom has two Si and two Ge neighbours. The contact's Si and Ge are ordered too. The Si₀.₅Ge₀.₅ ends in a plane of 2 Ge and 2 Si. The next plane has 2 Si, and the one over it 4 Ni, 2 Si and 2 Ge. At the interface, 2 Si lie off the contact's own sites, and are counted with it. The bonds from the semiconductor to the contact, up to 1.2 times the sum of the covalent radii, are 4 Si–Ni of 2.39 to 2.43 Å, 2 Ge–Si of 2.46 Å, 2 Ge–Ni of 2.46 Å and 2 Si–Si of 2.36 to 2.37 Å. The slab has 29 Å of the semiconductor under 16 Å of the contact. The contact's far face is held on the strained crystal's sites, and is bare. Hydrogen closes every bond of the semiconductor's far face. The learned potential PET-MAD searched over where each crystal ends and how the two lie, with single atoms of Ni and Si added or removed, and r²SCAN relaxed 10 of its lowest structures. The lowest of those was taken. Short anneals with that potential then found no lower arrangement of the same atoms. The search may have missed a lower structure, and kept only abrupt ones, so any mixing or further reaction of the two crystals is left out. The structure wasn't compared with a measured one.", "definitions": "The segregation energy is that of the cell with Bi on the lowest site found at the interface, less that with it on the lowest found in one side's interior, both in place of Ge or Si. It is negative where the dopant prefers the interface, which reaches from about 3.8 Å under the boundary to 4.1 Å over it. The boundary is the height at which Si₀.₅Ge₀.₅, below, meets NiSi₀.₅Ge₀.₅. The energies in sites count from that lowest site at the interface. Every cell is neutral and has one dopant, so in an interior too the dopants form a sheet. Its carriers can pass to the other side, 1 to 2 nm away, so that reference isn't a bulk crystal's at a set Fermi level. The shift is the doped cell's barrier for electrons less the clean cell's, from the electrostatic potential at the deep atoms of each side, so that it includes any band bending in the first 1 to 2 nm. The barrier for holes changes by as much the other way. A barrier lies between the Fermi level and a band edge of bulk Si₀.₅Ge₀.₅, and is negative where the Fermi level is in that band. Bi was also tried in place of Ni or as an interstitial, with DFT only where the potential put that near the lowest. Sites that replace different atoms are compared at the chemical potentials that the crystals Si, Ge and Ni₂SiGe set.", "warnings": ["Some of these results are doubtful; see the notes after them."], "dopant_density_in_1e14_per_cm2": 1.62, "segregation_energy_eV": {"from the interior of Si₀.₅Ge₀.₅": {"r2SCAN": -0.96, "HSE06": -1.03}, "from the interior of NiSi₀.₅Ge₀.₅": {"r2SCAN": -1.02, "HSE06": -0.96}}, "electron_barrier_shift_eV": {"r2SCAN": -0.16, "HSE06": -0.21}, "lowest_site_at_the_interface": {"relaxed_in": "r2SCAN", "place": "the first atomic layer of Si₀.₅Ge₀.₅", "sort": "in place of Ge", "height_over_the_boundary_A": -0.5, "neighbours": "2 Si at 2.66 to 2.67 Å, 1 Ni at 2.66 Å and 1 Ge at 2.71 Å", "replaces_atom": 83}, "partition_energy_eV": {"inside NiSi₀.₅Ge₀.₅ less inside Si₀.₅Ge₀.₅": {"r2SCAN": 0.06, "HSE06": -0.07}}, "barriers_eV": {"r2SCAN": {"clean": {"for electrons": 0.54, "for holes": 0.06}, "doped": {"for electrons": 0.38, "for holes": 0.22}}, "HSE06": {"clean": {"for electrons": 0.73, "for holes": 0.19}, "doped": {"for electrons": 0.52, "for holes": 0.4}}}, "at_a_lower_density_in_r2SCAN": {"dopant_density_in_1e14_per_cm2": 0.81, "segregation_energy_eV": {"from the interior of Si₀.₅Ge₀.₅": -0.89, "from the interior of NiSi₀.₅Ge₀.₅": -1.11}, "electron_barrier_shift_eV": -0.09, "neighbours_at_the_interface": "1 Ni at 2.67 Å, 2 Si at 2.67 Å and 1 Ge at 2.71 Å"}, "sites": [{"relaxed_in": "r2SCAN", "place": "the interior of Si₀.₅Ge₀.₅", "sort": "in place of Si", "height_over_the_boundary_A": -15.7, "neighbours": "2 Si at 2.65 Å and 2 Ge at 2.69 Å", "replaces_atom": 44, "counts_as_the_interface": false, "energy_eV": {"r2SCAN": 0.99}, "raises_the_upper_ends_levels_against_the_lowers_by_eV": {"r2SCAN": 0.69}}, {"relaxed_in": "r2SCAN", "place": "the interior of Si₀.₅Ge₀.₅", "sort": "in place of Ge", "height_over_the_boundary_A": -15.7, "neighbours": "2 Si at 2.65 Å and 2 Ge at 2.69 Å", "replaces_atom": 46, "counts_as_the_interface": false, "energy_eV": {"r2SCAN": 0.96, "HSE06": 1.03}, "raises_the_upper_ends_levels_against_the_lowers_by_eV": {"r2SCAN": 0.68}}, {"relaxed_in": "r2SCAN", "place": "the seventh atomic layer of Si₀.₅Ge₀.₅", "sort": "in place of Si", "height_over_the_boundary_A": -8.7, "neighbours": "2 Si at 2.64 Å and 2 Ge at 2.68 Å", "replaces_atom": 55, "counts_as_the_interface": false, "energy_eV": {"r2SCAN": 0.85}, "raises_the_upper_ends_levels_against_the_lowers_by_eV": {"r2SCAN": 0.62}}, {"relaxed_in": "r2SCAN", "place": "the third atomic layer of Si₀.₅Ge₀.₅", "sort": "in place of Ge", "height_over_the_boundary_A": -3.1, "neighbours": "2 Si at 2.63 to 2.65 Å and 2 Ge at 2.70 to 2.71 Å", "replaces_atom": 81, "counts_as_the_interface": true, "energy_eV": {"r2SCAN": 0.4, "HSE06": 0.37}, "electron_barrier_shift_eV": {"r2SCAN": -0.45, "HSE06": -0.56}}, {"relaxed_in": "r2SCAN", "place": "the second atomic layer of Si₀.₅Ge₀.₅", "sort": "in place of Si", "height_over_the_boundary_A": -1.8, "neighbours": "2 Si at 2.63 to 2.68 Å and 2 Ge at 2.68 to 2.75 Å", "replaces_atom": 80, "counts_as_the_interface": true, "energy_eV": {"r2SCAN": 0.22}, "electron_barrier_shift_eV": {"r2SCAN": -0.29}}, {"relaxed_in": "r2SCAN", "place": "the second atomic layer of Si₀.₅Ge₀.₅", "sort": "in place of Ge", "height_over_the_boundary_A": -1.8, "neighbours": "2 Si at 2.64 to 2.70 Å and 2 Ge at 2.69 to 2.75 Å", "replaces_atom": 82, "counts_as_the_interface": true, "energy_eV": {"r2SCAN": 0.2}, "electron_barrier_shift_eV": {"r2SCAN": -0.28}}, {"relaxed_in": "r2SCAN", "place": "the first atomic layer of Si₀.₅Ge₀.₅", "sort": "in place of Si", "height_over_the_boundary_A": -0.6, "neighbours": "2 Si at 2.65 to 2.68 Å, 2 Ni at 2.72 to 2.79 Å and 1 Ge at 2.75 Å", "replaces_atom": 94, "counts_as_the_interface": true, "energy_eV": {"r2SCAN": 0.31}, "electron_barrier_shift_eV": {"r2SCAN": -0.16}}, {"relaxed_in": "r2SCAN", "place": "the first atomic layer of Si₀.₅Ge₀.₅", "sort": "in place of Ge", "height_over_the_boundary_A": -0.5, "neighbours": "2 Si at 2.66 to 2.67 Å, 1 Ni at 2.66 Å and 1 Ge at 2.71 Å", "replaces_atom": 83, "counts_as_the_interface": true, "energy_eV": {"r2SCAN": 0.0, "HSE06": 0.0}, "electron_barrier_shift_eV": {"r2SCAN": -0.16, "HSE06": -0.21}}, {"relaxed_in": "r2SCAN", "place": "the interior of NiSi₀.₅Ge₀.₅", "sort": "in place of Ge", "height_over_the_boundary_A": 8.2, "neighbours": "6 Ni at 2.52 to 2.63 Å and 2 Ge at 2.98 Å", "replaces_atom": 138, "counts_as_the_interface": false, "energy_eV": {"r2SCAN": 1.02, "HSE06": 0.96}}, {"relaxed_in": "r2SCAN", "place": "the interior of NiSi₀.₅Ge₀.₅", "sort": "in place of Ge", "height_over_the_boundary_A": 9.9, "neighbours": "6 Ni at 2.51 to 2.63 Å and 2 Ge at 2.98 Å", "replaces_atom": 136, "counts_as_the_interface": false, "energy_eV": {"r2SCAN": 1.04}}], "change_in_an_electrons_potential_energy": {"about": "In r²SCAN, with the dopant on that lowest site: the median over the other atoms in slices of 4 Å, against the deep atoms of Si₀.₅Ge₀.₅.", "height_over_the_boundary_A": [-29, -25, -22, -19, -14, -10, -6, -2, 2, 6, 10, 14, 16], "eV": [0.0, 0.0, 0.0, 0.0, 0.0, -0.01, -0.02, -0.03, 0.15, 0.16, 0.16, 0.16, 0.16]}, "structures": {"about": "Cartesian positions in Å, both relaxed in r²SCAN. The doped one has the lowest site at the interface, and began from PET-MAD's relaxed structure. Atoms count from 1.", "cell": [[5.5488, 5.5488, 0.0], [-5.5488, 5.5488, 0.0], [0.0, 0.0, 60.2938]], "boundary_z": 37.36, "held_atoms": [1, 2, 3, 5, 17, 18, 19, 21, 33, 34, 35, 36, 37, 38, 39, 40, 147, 148, 149, 150, 151, 152, 153, 154, 171, 172, 173, 174, 175, 176, 177, 178], "clean": ["Si -1.590 3.885 7.855", "Ge 1.138 6.714 7.809", "Si -0.009 8.303 9.163", "Si -1.347 6.919 10.535", "Ge -2.717 5.565 9.111", "Ge -4.166 4.169 10.511", "Si -0.037 11.057 11.913", "Si -1.368 9.674 13.301", "Ge -2.756 8.297 11.906", "Ge 1.344 1.359 13.294", "Si -0.036 2.744 14.689", "Si 4.181 6.907 16.076", "Ge 2.797 5.523 14.682", "Ge 1.349 4.136 16.073", "Si -0.036 5.521 17.464", "Ge -2.752 2.748 17.463", "Si -1.590 9.435 7.854", "Ge 1.139 1.164 7.810", "Si -0.009 2.753 9.164", "Si -1.348 1.370 10.536", "Ge 2.831 5.565 9.110", "Ge 1.383 4.169 10.510", "Si -0.037 5.508 11.912", "Si -1.368 4.126 13.301", "Ge 2.793 8.297 11.907", "Ge 1.344 6.908 13.294", "Si -0.036 8.292 14.689", "Si -1.368 6.907 16.076", "Ge -2.752 5.523 14.682", "Ge 1.349 9.684 16.073", "Si 5.512 5.521 17.464", "Ge -2.752 8.297 17.463", "H -2.657 2.882 7.624", "H -1.137 4.275 6.495", "H 0.102 5.608 7.579", "H 1.543 7.179 6.412", "H -2.655 8.431 7.624", "H -1.137 9.824 6.493", "H -5.445 5.607 7.578", "H 1.546 1.631 6.413", "Si -1.367 4.136 18.853", "Ge 1.347 6.911 18.852", "Si -0.037 8.299 20.242", "Si -1.368 6.912 21.629", "Ge -2.753 5.524 20.241", "Ge 1.348 9.687 21.631", "Si 5.511 5.527 23.019", "Si -1.368 9.689 24.408", "Ge -2.752 8.299 23.020", "Ge 1.347 1.365 24.409", "Si -0.036 2.755 25.797", "Si -1.370 1.367 27.179", "Ge 2.793 5.524 25.797", "Ge 1.348 4.139 27.194", "Si -0.043 5.535 28.571", "Ge -2.749 2.747 28.579", "Si -1.367 9.684 18.853", "Ge 1.347 1.362 18.852", "Si -0.037 2.750 20.242", "Si -1.368 1.363 21.629", "Ge 2.796 5.524 20.241", "Ge 1.348 4.138 21.631", "Si -0.038 5.527 23.019", "Si -1.368 4.140 24.408", "Ge -2.752 2.750 23.020", "Ge 1.347 6.914 24.409", "Si -0.036 8.304 25.797", "Si -1.370 6.916 27.179", "Ge -2.756 5.525 25.797", "Ge 1.348 9.688 27.194", "Si 5.505 5.535 28.571", "Ge -2.749 8.296 28.579", "Si -1.367 4.146 29.961", "Ge 1.342 6.914 29.967", "Si -0.027 8.324 31.353", "Si -1.376 6.922 32.689", "Ge -2.772 5.510 31.353", "Ge 1.355 9.680 32.797", "Si 5.473 5.579 34.106", "Si -1.346 9.719 35.506", "Ge -2.712 8.254 34.162", "Ge 1.330 1.344 35.553", "Ge 2.514 5.207 36.939", "Si -1.367 9.695 29.961", "Ge 1.342 1.365 29.967", "Si -0.027 2.775 31.354", "Si -1.376 1.373 32.690", "Ge 2.777 5.510 31.353", "Ge 1.355 4.131 32.797", "Si -0.076 5.579 34.106", "Si -1.345 4.170 35.506", "Ge -2.712 2.705 34.162", "Ge 1.329 6.893 35.553", "Si 0.126 8.510 36.950", "Ge -3.035 5.207 36.939", "Ni 1.538 3.788 38.689", "Ni -1.284 6.700 40.695", "Ni 1.530 6.017 40.665", "Ni -1.062 8.659 39.070", "Si -2.990 7.413 39.230", "Ge 3.211 4.427 40.534", "Si 0.555 8.156 40.624", "Ge -0.123 5.308 39.091", "Ni 1.555 3.832 42.319", "Ni -1.299 6.717 43.904", "Ni 1.560 6.010 43.958", "Ni -1.167 8.699 42.245", "Si -2.988 7.287 42.316", "Ge 3.292 4.428 43.939", "Si 0.515 8.112 43.940", "Ge -0.180 5.383 42.304", "Ni 1.538 9.337 38.689", "Ni 4.265 6.700 40.695", "Ni -4.019 6.016 40.665", "Ni -1.062 3.110 39.070", "Si 2.559 7.413 39.230", "Ge -2.337 4.427 40.534", "Si 0.555 2.607 40.624", "Ge -0.123 10.857 39.092", "Ni 1.555 9.380 42.319", "Ni 4.250 6.717 43.904", "Ni -3.989 6.010 43.958", "Ni -1.167 3.150 42.245", "Si 2.561 7.287 42.317", "Ge -2.257 4.428 43.939", "Si 0.515 2.564 43.940", "Ge 5.369 5.383 42.304", "Si 0.126 2.961 36.950", "Si -1.284 6.764 37.699", "Si 4.265 6.764 37.699", "Ni 1.523 3.834 45.580", "Ni -1.302 6.710 47.252", "Ni 1.559 6.010 47.202", "Ni -1.153 8.676 45.592", "Si -2.967 7.288 45.583", "Ge 3.282 4.439 47.228", "Si 0.526 8.109 47.226", "Ge -0.205 5.415 45.582", "Ni 1.542 3.829 48.861", "Ni -1.299 6.710 50.478", "Ni 1.558 6.006 50.496", "Ni -1.157 8.685 48.873", "Si -2.993 7.278 48.860", "Ge 3.280 4.440 50.534", "Si 0.532 8.105 50.523", "Ge -0.179 5.393 48.862", "Ni 1.543 3.827 52.151", "Ni -1.289 6.707 53.794", "Ni 1.575 6.005 53.794", "Ni -1.142 8.674 52.151", "Si -2.969 7.275 52.151", "Ge 3.293 4.431 53.794", "Si 0.537 8.106 53.794", "Ge -0.176 5.402 52.151", "Ni 1.523 9.382 45.580", "Ni 4.247 6.710 47.252", "Ni -3.990 6.010 47.202", "Ni -1.153 3.127 45.592", "Si 2.582 7.288 45.583", "Ge -2.267 4.439 47.228", "Si 0.526 2.560 47.226", "Ge 5.344 5.415 45.582", "Ni 1.542 9.377 48.861", "Ni 4.250 6.710 50.478", "Ni -3.991 6.006 50.496", "Ni -1.157 3.136 48.873", "Si 2.555 7.278 48.860", "Ge -2.269 4.440 50.534", "Si 0.532 2.556 50.523", "Ge 5.370 5.393 48.862", "Ni 1.543 9.376 52.151", "Ni 4.260 6.707 53.794", "Ni -3.974 6.005 53.794", "Ni -1.142 3.126 52.151", "Si 2.580 7.275 52.151", "Ge -2.255 4.431 53.794", "Si 0.537 2.557 53.794", "Ge 5.373 5.402 52.151"], "doped": ["Si -1.590 3.885 7.688", "Ge 1.138 6.714 7.642", "Si -0.009 8.303 8.997", "Si -1.345 6.917 10.369", "Ge -2.717 5.565 8.944", "Ge -4.164 4.168 10.344", "Si -0.033 11.056 11.746", "Si -1.362 9.672 13.135", "Ge -2.752 8.296 11.740", "Ge 1.350 1.357 13.128", "Si -0.029 2.741 14.524", "Si 4.190 6.904 15.910", "Ge 2.805 5.521 14.516", "Ge 1.359 4.132 15.907", "Si -0.025 5.519 17.298", "Ge -2.741 2.746 17.298", "Si -1.590 9.435 7.687", "Ge 1.139 1.164 7.643", "Si -0.009 2.753 8.997", "Si -1.345 1.368 10.369", "Ge 2.831 5.565 8.943", "Ge 1.385 4.167 10.344", "Si -0.033 5.507 11.746", "Si -1.362 4.123 13.135", "Ge 2.797 8.296 11.740", "Ge 1.350 6.906 13.128", "Si -0.029 8.290 14.524", "Si -1.359 6.904 15.911", "Ge -2.744 5.521 14.516", "Ge 1.358 9.681 15.908", "Si 5.523 5.519 17.298", "Ge -2.741 8.295 17.298", "H -2.657 2.882 7.457", "H -1.137 4.275 6.328", "H 0.102 5.608 7.412", "H 1.543 7.179 6.245", "H -2.655 8.431 7.457", "H -1.137 9.824 6.327", "H -5.445 5.607 7.411", "H 1.546 1.631 6.246", "Si -1.354 4.131 18.687", "Ge 1.361 6.907 18.687", "Si -0.022 8.295 20.077", "Si -1.352 6.907 21.464", "Ge -2.738 5.521 20.074", "Ge 1.366 9.683 21.465", "Si 5.531 5.522 22.854", "Si -1.346 9.682 24.242", "Ge -2.733 8.294 22.856", "Ge 1.368 1.359 24.247", "Si -0.014 2.750 25.635", "Si -1.350 1.357 27.012", "Ge 2.816 5.521 25.624", "Ge 1.376 4.138 27.024", "Si -0.009 5.529 28.409", "Ge -2.723 2.734 28.417", "Si -1.355 9.681 18.688", "Ge 1.360 1.359 18.686", "Si -0.022 2.746 20.077", "Si -1.351 1.359 21.466", "Ge 2.811 5.521 20.077", "Ge 1.364 4.133 21.468", "Si -0.021 5.522 22.855", "Si -1.348 4.135 24.247", "Ge -2.734 2.749 22.855", "Ge 1.366 6.910 24.242", "Si -0.013 8.300 25.636", "Si -1.344 6.912 27.021", "Ge -2.733 5.520 25.639", "Ge 1.371 9.681 27.036", "Si 5.524 5.529 28.410", "Ge -2.723 8.300 28.414", "Si -1.329 4.130 29.788", "Ge 1.370 6.907 29.816", "Si -0.001 8.316 31.204", "Si -1.367 6.891 32.510", "Ge -2.742 5.507 31.143", "Ge 1.405 9.699 32.607", "Si 5.554 5.591 33.952", "Si -1.181 9.605 35.269", "Ge -2.689 8.206 34.007", "Ge 1.357 1.343 35.471", "Bi 2.464 5.147 36.782", "Si -1.342 9.689 29.811", "Ge 1.361 1.371 29.792", "Si 0.005 2.770 31.205", "Si -1.341 1.366 32.549", "Ge 2.806 5.505 31.211", "Ge 1.387 4.124 32.661", "Si -0.082 5.560 33.955", "Si -1.334 4.176 35.419", "Ge -2.661 2.752 33.991", "Ge 1.242 7.050 35.296", "Si 0.142 8.503 36.902", "Ge -3.016 5.201 36.866", "Ni 1.413 3.705 38.761", "Ni -1.296 6.715 40.701", "Ni 1.527 6.015 40.651", "Ni -1.038 8.648 39.044", "Si -2.987 7.409 39.216", "Ge 3.194 4.400 40.509", "Si 0.550 8.159 40.624", "Ge -0.162 5.341 39.099", "Ni 1.545 3.834 42.313", "Ni -1.305 6.717 43.897", "Ni 1.552 6.013 43.956", "Ni -1.178 8.705 42.246", "Si -3.002 7.291 42.320", "Ge 3.281 4.431 43.938", "Si 0.509 8.119 43.940", "Ge -0.188 5.383 42.300", "Ni 1.542 9.337 38.600", "Ni 4.245 6.691 40.674", "Ni -4.025 6.025 40.665", "Ni -1.107 3.142 39.068", "Si 2.531 7.438 39.230", "Ge -2.361 4.432 40.546", "Si 0.522 2.593 40.640", "Ge -0.111 10.836 39.096", "Ni 1.541 9.382 42.311", "Ni 4.242 6.719 43.901", "Ni -4.000 6.011 43.959", "Ni -1.175 3.147 42.245", "Si 2.551 7.285 42.309", "Ge -2.272 4.428 43.937", "Si 0.510 2.569 43.938", "Ge 5.357 5.384 42.300", "Si 0.097 2.925 36.888", "Si -1.294 6.771 37.648", "Si 4.302 6.798 37.760", "Ni 1.518 3.835 45.586", "Ni -1.307 6.711 47.252", "Ni 1.554 6.011 47.201", "Ni -1.160 8.677 45.589", "Si -2.973 7.286 45.581", "Ge 3.280 4.440 47.228", "Si 0.518 8.108 47.228", "Ge -0.212 5.417 45.579", "Ni 1.538 3.829 48.856", "Ni -1.300 6.710 50.479", "Ni 1.557 6.007 50.496", "Ni -1.162 8.686 48.877", "Si -2.997 7.279 48.860", "Ge 3.277 4.440 50.535", "Si 0.531 8.106 50.522", "Ge -0.182 5.395 48.862", "Ni 1.543 3.827 52.151", "Ni -1.289 6.707 53.794", "Ni 1.575 6.005 53.794", "Ni -1.142 8.674 52.151", "Si -2.969 7.275 52.151", "Ge 3.293 4.431 53.794", "Si 0.537 8.106 53.794", "Ge -0.176 5.402 52.151", "Ni 1.516 9.383 45.592", "Ni 4.242 6.713 47.251", "Ni -3.994 6.011 47.204", "Ni -1.159 3.130 45.587", "Si 2.575 7.289 45.581", "Ge -2.268 4.440 47.227", "Si 0.519 2.559 47.226", "Ge 5.336 5.416 45.582", "Ni 1.538 9.378 48.857", "Ni 4.248 6.710 50.479", "Ni -3.993 6.007 50.495", "Ni -1.161 3.137 48.876", "Si 2.552 7.278 48.860", "Ge -2.272 4.440 50.534", "Si 0.531 2.558 50.522", "Ge 5.366 5.395 48.862", "Ni 1.543 9.376 52.151", "Ni 4.260 6.707 53.794", "Ni -3.974 6.005 53.794", "Ni -1.142 3.126 52.151", "Si 2.580 7.275 52.151", "Ge -2.255 4.431 53.794", "Si 0.537 2.557 53.794", "Ge 5.373 5.402 52.151"]}, "notes_on_the_results": {"warnings": ["In r²SCAN a site about halfway to the interior of Si₀.₅Ge₀.₅ differs from the like site there by −0.11 eV, so that reference depends on its depth or its neighbours."]}, "run_times": ["r²SCAN relaxation in our DFT code, 28 runs (178 atoms): 359 to 894 s each on 16 vCPUs (AMD EPYC, Intel Xeon).", "search of the dopant's sites with the learned potential PET-MAD (178 atoms): 593 s on 16 vCPUs (Intel Xeon).", "r²SCAN single point in our DFT code, 23 runs (2 to 178 atoms): 5 to 781 s each on 16 vCPUs (AMD EPYC).", "r²SCAN single point in our DFT code, 8 runs (178 to 356 atoms): 215 to 874 s each on 32 vCPUs (AMD EPYC).", "HSE06 single point in our DFT code, 5 runs (178 atoms): 535 to 948 s each on 60 vCPUs (Intel Xeon).", "HSE06 single point in our DFT code, 2 runs (2 atoms): 6 to 7 s each on 16 vCPUs (AMD EPYC).", "HSE06 single point in our DFT code, 5 runs (178 atoms): 235 to 338 s each on 32 vCPUs (AMD EPYC).", "r²SCAN relaxation in our DFT code, 7 runs (356 atoms): 300 to 777 s each on 32 vCPUs (AMD EPYC).", "r²SCAN band edges of a bulk crystal in our DFT code, 2 runs (4 atoms): 8 to 9 s each on 16 vCPUs (AMD EPYC).", "HSE06 band edges of a bulk crystal in our DFT code (4 atoms): 20 s on 16 vCPUs (AMD EPYC)."]}